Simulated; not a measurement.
{"material": "amorphous Ge₃₅As₂₄Te₂₈Se₁₃", "family": "infrared chalcogenide glasses", "design": {"base": "Ge", "second": "Se", "second_percent": 13, "third": "Te", "third_percent": 28, "fourth": "As", "fourth_percent": 24}, "nominal_atomic_percent": {"As": 24.0, "Ge": 35.0, "Se": 13.0, "Te": 28.0}, "method": "One cell of this glass, which learned potentials quenched from the melt and DFT then relaxed. One cell's values scatter about the glass's. The melts were cooled under a load, which was chosen to bring six trial glasses near their measured densities. So fast a quench leaves more disorder than a real glass has, and the composition may really crystallise or unmix. VASP then calculated the cells in r²SCAN+rVV10 at one k-point, without spin. A cell counts as relaxed if no force is over 0.15 eV/Å. A learned potential proposes how the ions follow a strain or a field, and directions in which it slides are pinned. That can leave one cell's modulus a fifth too high. The moduli are Voigt's averages, an upper bound. Neighbours are counted within 0.4 Å of the sum of their covalent radii but not across four-membered rings, and their means are over the atoms. The mean bond length averages each kind of bond's median. The formation energy is from the elements' crystals and molecules, whose runs had their own cutoff and k-meshes, with no correction. The electrons' responses are plain r²SCAN's. The spectrum is of independent electrons on a finer mesh, with the empty bands raised by HSE06's shift. Tauc's line is fitted where α is 100,000 to 400,000 per cm. The index is at 1550 nm, from that spectrum alone. The index leaves out the defects' absorption, below the Tauc gap or under 0.25 eV in r²SCAN. A nearly gapless cell's index can be a fifth from the others'.", "check_against_measurements": {"summary": "Against measurements on chalcogenide films and glasses, this method's mean error, and its root-mean-square error in a change, were: density 3% low and 4% (32 cases, and 1 with no value); Young's modulus 14% low and 20% (32 cases); index 7% high and 11% (18 cases); dielectric constant κ 4% high and 24% (8 cases, and 2 with no value); Tauc gap 22% low and 29% (27 cases). Over amorphous materials of all sorts, they were 1% high and 2% for 50 bond lengths, and 1% high and 13% for 53 coordination numbers. Between like materials the Tauc gap did no better than predicting no change. There were too few cases to judge dielectric constant κ. No formation energy or thermal conductivity was compared.", "properties": {"density": {"bar": "met", "least_change_taken_as_resolved": "10%"}, "Young's modulus": {"bar": "missed, with an error in a change of 20%, against a bar of 13% and 44% for predicting no change", "least_change_taken_as_resolved": "22%"}, "refractive index": {"bar": "missed, with an error in a change of 11%, against a bar of 3.5% and 22% for predicting no change", "least_change_taken_as_resolved": "13%"}, "mean bond length": {"bar": "missed, with an error in a change of 2.7% among films, against a bar of 2% and 22% for predicting no change", "least_change_taken_as_resolved": "4%"}, "mean coordination number": {"bar": "missed, with an error in a change of 13% (15% among films), against a bar of 10% and 69% for predicting no change", "least_change_taken_as_resolved": "17%"}}, "failed": {"Tauc gap, between like materials": "an error in a change of 29%, against a bar of 9% and 24% for predicting no change"}}, "atoms_in_the_cell": {"As": 24, "Ge": 35, "Se": 13, "Te": 28}, "density_g_per_cm3": 5.121, "youngs_modulus_gpa": 27.411, "mean_coordination": 2.94, "mean_bond_length_angstrom": 2.553, "formation_energy_ev_per_atom": 0.038, "bulk_modulus_gpa": 20.48, "shear_modulus_gpa": 10.733, "failures": [], "structure_from_the_learned_potential": {"cubic_cell_side_angstrom": 14.293, "positions_angstrom": {"As": [[11.988, 5.282, 6.013], [10.675, 2.035, 4.793], [1.492, 9.436, 6.723], [14.274, 1.672, 5.144], [11.908, 10.46, 8.616], [6.438, 13.078, 14.142], [4.935, 7.333, 6.061], [6.377, 0.869, 8.524], [11.235, 13.51, 7.209], [6.876, 3.843, 5.755], [9.0, 5.117, 2.676], [7.446, 3.259, 3.422], [5.085, 9.561, 4.984], [11.849, 7.724, 6.433], [8.761, 0.903, 7.877], [5.278, 5.423, 12.153], [3.783, 3.895, 4.004], [12.921, 1.837, 13.012], [10.101, 12.156, 8.964], [11.668, 11.846, 3.595], [13.266, 12.083, 7.357], [13.904, 8.476, 5.247], [5.954, 8.728, 2.822], [4.647, 9.397, 0.761]], "Ge": [[4.014, 12.261, 6.578], [11.058, 4.269, 3.862], [2.31, 9.992, 12.182], [12.075, 9.476, 12.321], [6.662, 10.668, 0.15], [3.914, 3.454, 12.882], [9.179, 6.112, 12.718], [5.426, 1.946, 6.506], [14.247, 14.03, 13.015], [13.728, 13.882, 2.767], [13.274, 10.809, 10.622], [0.558, 4.71, 11.972], [10.051, 12.315, 5.396], [5.351, 3.853, 2.136], [1.799, 0.032, 5.621], [2.665, 9.566, 4.559], [13.763, 2.389, 0.994], [7.229, 4.807, 13.459], [10.881, 9.711, 2.369], [10.494, 13.514, 11.137], [3.254, 6.184, 4.635], [13.654, 8.242, 13.795], [10.31, 8.526, 4.625], [12.926, 6.067, 12.801], [7.225, 1.771, 11.407], [9.377, 6.804, 10.307], [8.552, 9.744, 13.195], [13.311, 10.933, 5.185], [4.675, 12.623, 10.502], [9.107, 2.923, 6.468], [14.058, 4.945, 7.737], [3.767, 3.807, 9.451], [8.977, 1.218, 3.116], [2.051, 11.76, 13.906], [1.178, 3.521, 3.877]], "Se": [[2.352, 13.884, 12.86], [14.107, 2.643, 11.079], [3.538, 2.021, 11.011], [6.064, 5.834, 1.051], [10.298, 4.674, 7.631], [1.023, 5.51, 5.565], [2.457, 7.686, 2.98], [3.449, 3.167, 7.196], [1.901, 4.298, 13.892], [3.602, 11.479, 1.402], [1.293, 1.237, 1.987], [1.254, 10.32, 10.083], [1.723, 7.986, 13.313]], "Te": [[10.45, 11.48, 13.602], [8.882, 13.489, 0.685], [13.888, 2.265, 7.646], [4.65, 1.906, 0.555], [13.429, 8.679, 2.057], [13.294, 4.628, 2.36], [2.307, 13.696, 8.064], [9.445, 7.812, 0.358], [9.696, 1.864, 10.209], [6.204, 12.522, 8.137], [4.802, 10.045, 11.45], [8.354, 6.763, 4.607], [7.612, 10.757, 2.579], [13.258, 13.452, 10.634], [11.011, 4.383, 13.429], [8.272, 2.441, 13.906], [3.341, 8.08, 7.96], [4.384, 0.165, 4.768], [12.113, 7.334, 10.611], [11.705, 0.878, 1.569], [13.848, 12.06, 0.441], [7.936, 13.817, 4.939], [8.918, 10.102, 6.212], [6.133, 4.85, 9.746], [1.959, 5.678, 9.981], [8.441, 9.274, 10.656], [1.34, 11.921, 4.097], [7.156, 13.245, 11.618]]}}, "structure_relaxed_by_dft": {"cubic_cell_side_angstrom": 14.258, "positions_angstrom": {"As": [[12.001, 5.263, 5.898], [10.813, 1.965, 4.849], [1.48, 9.483, 6.739], [0.142, 1.739, 4.993], [11.871, 10.386, 8.625], [6.311, 12.977, 14.015], [4.97, 7.433, 6.096], [6.338, 0.91, 8.507], [11.23, 13.505, 7.298], [6.963, 3.779, 5.665], [9.019, 5.067, 2.684], [7.542, 3.149, 3.347], [5.164, 9.651, 5.002], [11.86, 7.705, 6.376], [8.781, 0.967, 8.008], [5.094, 5.459, 12.176], [4.009, 4.018, 4.123], [12.842, 1.823, 12.981], [10.102, 12.127, 9.064], [11.511, 11.818, 3.634], [13.221, 12.027, 7.38], [13.906, 8.508, 5.189], [6.054, 8.708, 2.881], [4.669, 9.249, 0.846]], "Ge": [[3.937, 12.22, 6.635], [11.076, 4.164, 3.812], [2.325, 9.893, 12.216], [12.095, 9.446, 12.284], [6.658, 10.561, 0.116], [3.823, 3.4, 12.884], [9.059, 6.063, 12.555], [5.43, 1.953, 6.438], [0.011, 14.013, 13.014], [13.662, 13.905, 2.863], [13.306, 10.761, 10.593], [0.475, 4.677, 11.97], [10.001, 12.244, 5.548], [5.406, 3.861, 2.167], [1.863, 0.106, 5.617], [2.736, 9.669, 4.611], [13.675, 2.395, 0.987], [7.099, 4.853, 13.421], [10.747, 9.719, 2.365], [10.534, 13.571, 11.207], [3.306, 6.288, 4.632], [13.542, 8.117, 13.798], [10.265, 8.514, 4.611], [12.755, 5.962, 12.78], [7.061, 1.812, 11.352], [9.312, 6.75, 10.148], [8.555, 9.718, 13.053], [13.211, 10.934, 5.168], [4.644, 12.506, 10.477], [9.179, 2.88, 6.449], [14.032, 4.905, 7.572], [3.671, 3.781, 9.441], [9.123, 1.047, 3.212], [2.069, 11.647, 13.945], [1.403, 3.617, 3.637]], "Se": [[2.425, 13.728, 12.808], [13.992, 2.641, 11.001], [3.452, 1.97, 10.997], [6.034, 5.879, 1.107], [10.323, 4.726, 7.56], [1.072, 5.545, 5.44], [2.43, 7.811, 3.017], [3.503, 3.295, 7.135], [1.811, 4.216, 13.917], [3.624, 11.33, 1.495], [1.256, 1.174, 1.927], [1.362, 10.375, 10.095], [1.645, 7.857, 13.264]], "Te": [[10.462, 11.496, 13.356], [8.72, 13.435, 0.649], [13.94, 2.233, 7.49], [4.636, 1.904, 0.612], [13.299, 8.534, 2.094], [13.141, 4.709, 2.202], [2.335, 13.845, 8.09], [9.573, 7.766, 0.186], [9.533, 2.165, 10.255], [6.201, 12.547, 8.065], [4.817, 9.901, 11.443], [8.321, 6.71, 4.612], [7.631, 10.827, 2.556], [13.259, 13.399, 10.642], [10.785, 4.217, 13.293], [8.103, 2.441, 13.892], [3.305, 8.081, 7.973], [4.399, 0.051, 4.739], [12.037, 7.307, 10.554], [11.644, 0.769, 1.437], [13.83, 12.063, 0.517], [7.895, 13.722, 5.037], [8.91, 9.99, 6.338], [5.996, 4.874, 9.796], [1.908, 5.673, 9.998], [8.411, 9.247, 10.494], [1.257, 11.922, 4.047], [7.116, 13.176, 11.532]]}}, "run_times": ["melt and quench on a learned NEP in LAMMPS, and an anneal on PET-MAD-S 1.6, 6 runs (100 atoms): 743 to 1,207 s each on 4 vCPUs (AMD EPYC, Intel Xeon).", "r²SCAN+rVV10 relaxation in VASP, 6 runs (100 atoms): 544 to 1,119 s each on 16 vCPUs (AMD EPYC).", "r²SCAN response to a field in VASP, 4 runs (100 atoms): 2,649 to 3,803 s each on 16 vCPUs (AMD EPYC, Intel Xeon).", "r²SCAN+rVV10 force constants in VASP, 4 runs (100 atoms): 630 to 893 s each on 16 vCPUs (AMD EPYC, Intel Xeon).", "r²SCAN+rVV10 elastic constants in VASP, 6 runs (100 atoms): 703 to 1,506 s each on 16 vCPUs (AMD EPYC, Intel Xeon).", "HSE06 levels in VASP, 4 runs (100 atoms): 219 to 943 s each on 16 vCPUs (AMD EPYC, Intel Xeon).", "r²SCAN optical spectrum in VASP, 4 runs (100 atoms): 552 to 947 s each on 16 vCPUs (AMD EPYC, Intel Xeon)."]}